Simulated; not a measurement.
{"formula": "Ba2ScO3F", "space_group": "I4mm", "property": "surface energy and band edges", "of": {"face": "(1 0 7)", "terminations": ["Ba (out of BaO), with O at 0.59 Å and BaO at 1.76 Å beneath it as cut", "Ba, with F at 0.53 Å, O at 0.72 Å, Sc at 0.95 Å, O (out of BaO) at 1.60 Å and Ba at 1.75 Å beneath it as cut"]}, "method": {"name": "r²SCAN on a slab", "program": "dft"}, "notes": ["The cut isn't flat, but goes round some atoms.", "The cut breaks 10.5 Ba–O (2.72 to 2.95 Å), 7.5 Ba–F (2.66 to 2.96 Å), 1.5 Sc–F (2.40 Å) and 1.5 Sc–O (2.09 Å) bonds per nm², for the two new faces together.", "The slab's two sides differ, so its energy and stress are their means, and any pair of numbers is in the order of the terminations.", "The slab is bare and stoichiometric. A learned potential (PET-OMat) chose its cut.", "The remaining notes are on the crystal's structure and ground state.", "The gap in r²SCAN is typically 20 to 30% too narrow, by our tests."], "caution": "Some of these results are doubtful; see the notes after them.", "values": {"mean_surface_energy_J_per_m2": null, "ionisation_energy_eV": null, "electron_affinity_eV": null}, "structure": {"cell": {"a": 4.148, "c": 13.523}, "sites": [["Ba", "2a", 0, 0, 0], ["Ba", "2a", 0, 0, 0.275], ["Sc", "2a", 0, 0, 0.6258], ["O", "2a", 0, 0, 0.4764], ["O", "4b", 0, 0.5, 0.1447], ["F", "2a", 0, 0, 0.8036]], "relaxed_in": "r²SCAN", "starting_structure": "a calculated one from the Materials Project", "slab": {"atoms": 63, "thickness_A": 15.8, "surface_cell": {"a": 4.15, "b": 16.15, "gamma": 97.4}}}, "ground_state": {"method": "r²SCAN", "program": "dft", "energy_above_hull_meV_per_atom": 0, "magnetic_order": "none"}, "notes_on_the_results": {"notes": ["Those differ slightly, which adds to the error of any difference between the runs, and can by itself fail a check.", "As cut, the slab has an electric field inside, from a polar cut or from charge that passes between its sides, and it wasn't relaxed. Another termination of this face needn't have one. Such a field tilts a slab's levels, and makes its energy depend on its thickness. So its figures are unreliable, and none is given as a value."], "on_the_method": {"known_error": "None applies, since it gives no value."}}, "run_times": {"this_property": ["The learned potential PET-OMat, first guess at the structure, which DFT may not use (7 atoms): 10 s on 4 vCPUs (AMD EPYC).", "The learned potential PET-OMat, screening and relaxations of candidate slabs, 4 runs (at most 128 atoms): from 38 s (1 face) to 3.3 min (12 faces) on 16 vCPUs (AMD EPYC), summing to 6.5 min.", "r²SCAN single point (21 atoms, 25 k-points, cell with vacuum): 37 s on 4 vCPUs (AMD EPYC).", "r²SCAN single point (21 atoms, 196 k-points, cell with vacuum): 46 s on 16 vCPUs (AMD EPYC).", "r²SCAN single point, 7 runs: from 10 s (7 atoms, 140 k-points) to 87 s (7 atoms, 1,960 k-points) on 4 vCPUs (AMD EPYC), summing to 3.9 min.", "r²SCAN single point, 5 runs: from 24 s (42 atoms, 15 k-points, cell with vacuum) to 5.2 min (63 atoms, 56 k-points, cell with vacuum) on 16 vCPUs (AMD EPYC), summing to 8.2 min.", "r²SCAN relaxation in a fixed cell, 2 runs (8 k-points, cell with vacuum, 5 steps): 27 s (35 atoms) and 33 s (56 atoms) on 16 vCPUs (AMD EPYC).", "r²SCAN single point with band energies (56 atoms, 10 k-points, bands at 21 k-points, cell with vacuum): 63 s on 16 vCPUs (AMD EPYC).", "r²SCAN single point with band energies (7 atoms, 75 k-points, bands at 1 k-point): 7 s on 4 vCPUs (AMD EPYC).", "HSE06 single point with band energies (7 atoms, 75 k-points, bands at 2 k-points): 8 s on 16 vCPUs (AMD EPYC).", "HSE06 single point (35 atoms, 3 k-points, cell with vacuum): 35 s on 16 vCPUs (AMD EPYC).", "Together these used 5.2 vCPU-hours.", "These runs were for 4 cuts of its faces together."]}}